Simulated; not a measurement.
{"formula": "Rb3NpO4(OH)2·H2O", "space_group": "P2_1/c", "property": "surface energy and band edges", "of": {"face": "(0 1 1)", "termination": "RbO, with half a plane of H at 0.21 Å and H at 0.63 Å beneath it as cut"}, "method": {"name": "r²SCAN on a slab, with HSE06 for the band edges that are marked so", "program": "dft", "known_error": "In our tests on ten faces, ionisation energies were on average 0.4 eV off in HSE06 and 0.8 in r²SCAN, and up to 1.1 and 1.7 too low (MgO), and seven faces' affinities 0.3 and 0.4 eV off on average, and up to 0.9 and 1.2; the surface energy is untested."}, "notes": ["The band edges are the crystal's own, and leave out the face's states in the gap.", "The cut isn't flat, but goes round some atoms.", "The slab is bare and stoichiometric. A learned potential (PET-OMat) chose its cut and starting positions, from which r²SCAN relaxed it, with its middle held. A reconstruction may have been missed.", "The remaining notes are on the crystal's structure and ground state.", "Where empty 5f levels set the gap, that in r²SCAN can be far narrower than a hybrid functional's, and we haven't tested it against measurement.", "With spin–orbit coupling a gap in r²SCAN is usually too narrow, so it needn't be nearer the real one than the gap without."], "caution": "Some of these results are doubtful; see the notes after them.", "structure": {"cell": {"a": 6.446, "b": 11.266, "c": 13.562, "beta": 116.89}, "sites": [["Rb", "4e", 0.0098, 0.2196, 0.2432], ["Rb", "4e", 0.2602, 0.6222, 0.0534], ["Rb", "4e", 0.4607, 0.54, 0.6324], ["Np", "4e", 0.3719, 0.2058, 0.592], ["O", "4e", 0.0482, 0.1652, 0.0098], ["O", "4e", 0.0591, 0.0197, 0.8615], ["O", "4e", 0.1991, 0.1096, 0.6418], ["O", "4e", 0.2593, 0.1162, 0.4588], ["O", "4e", 0.3131, 0.5739, 0.8244], ["O", "4e", 0.4578, 0.6967, 0.4581], ["O", "4e", 0.4904, 0.2089, 0.227], ["H", "4e", 0.0132, 0.1111, 0.0559], ["H", "4e", 0.0816, 0.5409, 0.7084], ["H", "4e", 0.0594, 0.0776, 0.9181], ["H", "4e", 0.2967, 0.513, 0.871]], "relaxed_in": "r²SCAN", "starting_structure": "a calculated one from the Materials Project", "slab": {"atoms": 180, "thickness_A": 24.7, "surface_cell": {"a": 6.45, "b": 16.53, "gamma": 91.1}}}, "values": {"surface_energy_J_per_m2": 0.24, "ionisation_energy_eV": 4.91, "electron_affinity_eV": 3.15, "ionisation_energy_hse06_eV": 5.84, "electron_affinity_hse06_eV": 2.17, "gap_at_face_eV": 1.6, "filled_surface_states_above_valence_top_eV": 0.16, "tensile_surface_stress_averaged_over_directions_N_per_m": 0.1, "outer_atoms_move_out_from_slab_middle_A": {"O": -0.04, "Rb": -0.12}}, "ground_state": {"method": "r²SCAN", "program": "dft", "energy_above_hull_meV_per_atom": 0, "magnetic_order": "none"}, "notes_on_the_results": {"notes": ["Relaxing moves H atoms by up to 1.4 Å, so the values are of a face that has rearranged, and may no longer end as it was cut.", "The band edges in HSE06 rest on its gap for the crystal, of 3.68 eV. Spin–orbit coupling, which is left out, may narrow this gap, as it does those of UO₃'s forms by 0.4 to 1.0 eV (Wei et al., 2025). Without it, HSE06's gaps for four of those are 0.3 to 1.3 eV wider than the measured ones.", "The cut breaks 15.0 Rb–O (2.84 to 3.34 Å) bonds per nm², besides 3.8 Rb–O (3.47 Å) contacts and 3.8 H···O (1.62 to 2.03 Å) hydrogen bonds, for the two new faces together.", "The values leave out spin–orbit coupling, which takes the crystal's gap from 1.76 to 1.46 eV, and can move both band edges.", "The remaining notes are on the crystal's structure and ground state.", "The ground state's band edges weren't searched for again with spin–orbit coupling, so its gap with that may be too wide."]}, "run_times": {"this_property": ["The learned potential PET-OMat, first guess at the structure, which DFT may not use (60 atoms): 17 s on 4 vCPUs (AMD EPYC).", "The learned potential PET-OMat, screening and relaxations of candidate slabs, 4 runs: from 3.2 min (at most 128 atoms, 1 face) to 18 min (at most 200 atoms, 4 faces) on 16 vCPUs, summing to 40 min.", "r²SCAN relaxation in a fixed cell, 6 runs (cell with vacuum): from 5.3 min (60 atoms, 6 k-points, 7 steps) to 49 min (180 atoms, 3 k-points, 6 steps) on 16 vCPUs (Intel Xeon), summing to 1.9 h.", "r²SCAN single point, 12 runs: from 18 s (60 atoms, 2 k-points, cell with vacuum) to 23 min (180 atoms, 8 k-points, cell with vacuum) on 16 vCPUs (Intel Xeon), summing to 44 min.", "r²SCAN single point with band energies, 5 runs: from 25 s (60 atoms, 8 k-points, bands at 1 k-point) to 24 min (180 atoms, 8 k-points, bands at 17 k-points, cell with vacuum) on 16 vCPUs (Intel Xeon), summing to 48 min.", "HSE06 single point with band energies (60 atoms, 8 k-points, bands at 1 k-point): 3.9 min on 32 vCPUs (Intel Xeon).", "HSE06 single point, 2 runs (60 atoms, cell with vacuum): 4.6 min (2 k-points) and 41 min (4 k-points) on 16 vCPUs (Intel Xeon).", "HSE06 single point (120 atoms, 2 k-points, cell with vacuum): 91 min on 32 vCPUs (Intel Xeon).", "Together these used 128 vCPU-hours.", "These runs were for 3 cuts of its faces together."]}}